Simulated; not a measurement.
{"conductor": "TiSi2 (C54)", "space_group": "Fddd (70)", "shape": "a free-standing (001) film", "atoms_in_the_bare_cut's_repeat": "TiSi2", "nominal_thickness_nm_at_r²SCAN's_lattice": 0.21, "series": ["The (001) films of TiSi2 (C54)"], "about": "The ballistic conductance counts the channels that are open along the current, with the atoms at rest. It's the most that this perfect periodic structure could pass, with ideal contacts, and isn't a resistivity: a real line conducts far less once it's longer than a mean free path, and roughness can scatter its surface's states most.", "method": "Plane-wave PAW DFT in VASP, in r²SCAN, PBEsol and RPBE, at 450 eV, with the datasets Si and Ti_pv, about 15 Å of vacuum and no dipole correction. The structure is r²SCAN's, and in PBEsol and RPBE it's scaled evenly to that method's own bulk volume, without being relaxed again. The self-consistent run, which gives the work function, has a Gaussian smearing of 0.06 eV, and k-points that span 60 Å or more. In its fixed potential we took the bands and their slopes at 1410 k-points in r²SCAN, on a mesh that is 4 times as fine near the Fermi level. Our own script then continued each level linearly across its cell of that mesh, found the chemical potential at 300 K, and averaged the number of open channels over the electrons' energies. The bulk's values are calculated likewise, along the same direction. The nominal thickness is that of a layer that holds the conductor's atoms at the bulk's mean volume for an atom. The excess energy is at 0 K, over as much of the bulk crystal as its atoms make. 1 fΩ m² is 10⁻¹⁵ Ω m², and one quantum is 77.5 µS.", "structure_found_by": "It's a flat cut through the crystal. It keeps r²SCAN's bulk lattice along its plane, in the shortest repeat. PBEsol relaxed all its atoms, both as cut and from a shaken start with no symmetry. The shaken one ended no lower, to within 4 meV, so r²SCAN then relaxed the other. Longer repeats and other packings weren't searched, so it needn't be the lowest form, and a real film might reconstruct or break up. r²SCAN's relaxation has 0.1 eV of smearing, and k-points that span 40 Å or more. With those it also tried a start with parallel moments. The cell is 0.285 eV lower with moments, so it was relaxed again with them, and the other methods start from those. Each method's final run also started from larger moments, whose state is taken, with no further relaxation, if it's over 3 meV lower. Another magnetic order may be lower still.", "tests": "Our sums gave free electrons' exact conductance within 1% in one, two and three dimensions, but they can miscount at a node or a small gap, usually upwards, unless the mesh there is very fine. Several metals' bulk conductances are within about 1% of those that a second code, our DFT code, gave by another method, and CoSi's and CuAl2's within 3%. A finer mesh moved most tested bulks' by at most about 1%. In seven films, of Cu, Ru, Mo, NiAl, MoP, CoSi and NbAs, a cutoff of 600 eV, 5 Å more vacuum, denser k-points or a finer mesh for the bands moved r²SCAN's conductance by at most 1.1%, its excess energy by 0.4% and its work function by 0.03 eV (0.7%). ", "lab_check": "The conductance hasn't been checked against measurements. The work functions missed our check, on 24 clean faces of ten elements, in films of 1.5 nm or more, against Derry, Kern and Worth's recommended values (as arXiv:1902.07811 quotes them). On average r²SCAN's were 0.28 eV (5.9%) off, PBEsol's 0.20 eV (4.2%) and RPBE's 0.41 eV (8.7%), mostly too low, where our mark was 5%. Their changes between faces were 38 to 43% off, against a mark of 35%, though about 89% had the right sign.", "doubts": ["Some of these results are doubtful; see the notes after them."], "results": {"r²SCAN": {"ballistic_conductance_along": {"[1-10]": {"in_quanta_of_2e2_over_h_per_nm_of_width": 2.5, "per_area_of_the_cross_section_per_fOhm_m2": 0.91, "the_bulk's_per_fOhm_m2": 0.622, "over_the_bulk's": 1.46, "quanta_with_the_chemical_potential_shifted_by_eV": {"-0.2": 2.69, "-0.1": 2.62, "+0.1": 2.64, "+0.2": 3.26}, "percent_in_the_up_spin": 23, "conductivity_over_the_bulk's_if_all_states_had_one_lifetime": 1.53}, "[100]": {"in_quanta_of_2e2_over_h_per_nm_of_width": 2.92, "per_area_of_the_cross_section_per_fOhm_m2": 1.06, "the_bulk's_per_fOhm_m2": 0.669, "over_the_bulk's": 1.59, "quanta_with_the_chemical_potential_shifted_by_eV": {"-0.2": 2.87, "-0.1": 2.97, "+0.1": 3.15, "+0.2": 3.49}, "percent_in_the_up_spin": 31, "conductivity_over_the_bulk's_if_all_states_had_one_lifetime": 1.95}}, "density_of_states_at_the_chemical_potential_per_eV_and_atom_of_the_conductor": 0.454, "the_bulk's_density_of_states": 0.356, "work_function_eV": 4.08, "excess_energy_eV_per_atom": 1.574, "excess_energy_per_nominal_surface_J_m2": 1.92, "moments_in_the_atoms'_spheres_muB": {"least": 0.01, "most": 1.42, "sum": 1.44}}, "PBEsol": {"lengths_scaled_by": 0.9958, "ballistic_conductance_along": {"[1-10]": {"in_quanta_of_2e2_over_h_per_nm_of_width": 3.61, "per_area_of_the_cross_section_per_fOhm_m2": 1.32, "the_bulk's_per_fOhm_m2": 0.624, "over_the_bulk's": 2.11, "quanta_with_the_chemical_potential_shifted_by_eV": {"-0.2": 4.35, "-0.1": 4.16, "+0.1": 3.37, "+0.2": 3.45}, "percent_in_the_up_spin": 45, "conductivity_over_the_bulk's_if_all_states_had_one_lifetime": 1.72}, "[100]": {"in_quanta_of_2e2_over_h_per_nm_of_width": 4.34, "per_area_of_the_cross_section_per_fOhm_m2": 1.59, "the_bulk's_per_fOhm_m2": 0.672, "over_the_bulk's": 2.36, "quanta_with_the_chemical_potential_shifted_by_eV": {"-0.2": 4.8, "-0.1": 4.74, "+0.1": 4.62, "+0.2": 4.88}, "percent_in_the_up_spin": 47, "conductivity_over_the_bulk's_if_all_states_had_one_lifetime": 2.55}}, "density_of_states_at_the_chemical_potential_per_eV_and_atom_of_the_conductor": 1.28, "the_bulk's_density_of_states": 0.38, "work_function_eV": 4.11, "excess_energy_eV_per_atom": 1.766, "excess_energy_per_nominal_surface_J_m2": 2.17, "moments_in_the_atoms'_spheres_muB": {"least": 0.02, "most": 1.18, "sum": 1.22}}, "RPBE": {"lengths_scaled_by": 1.0101, "ballistic_conductance_along": {"[1-10]": {"in_quanta_of_2e2_over_h_per_nm_of_width": 2.88, "per_area_of_the_cross_section_per_fOhm_m2": 1.04, "the_bulk's_per_fOhm_m2": 0.613, "over_the_bulk's": 1.69, "quanta_with_the_chemical_potential_shifted_by_eV": {"-0.2": 3.92, "-0.1": 3.22, "+0.1": 2.96, "+0.2": 2.86}, "percent_in_the_up_spin": 37, "conductivity_over_the_bulk's_if_all_states_had_one_lifetime": 1.57}, "[100]": {"in_quanta_of_2e2_over_h_per_nm_of_width": 3.65, "per_area_of_the_cross_section_per_fOhm_m2": 1.31, "the_bulk's_per_fOhm_m2": 0.661, "over_the_bulk's": 1.99, "quanta_with_the_chemical_potential_shifted_by_eV": {"-0.2": 4.3, "-0.1": 3.89, "+0.1": 4.0, "+0.2": 3.89}, "percent_in_the_up_spin": 45, "conductivity_over_the_bulk's_if_all_states_had_one_lifetime": 2.26}}, "density_of_states_at_the_chemical_potential_per_eV_and_atom_of_the_conductor": 0.792, "the_bulk's_density_of_states": 0.397, "work_function_eV": 4.0, "excess_energy_eV_per_atom": 1.45, "excess_energy_per_nominal_surface_J_m2": 1.74, "moments_in_the_atoms'_spheres_muB": {"least": 0.01, "most": 1.31, "sum": 1.33}}}, "agreement_on_the_conductance_per_area": {"[1-10]": {"range_across_methods_as_percent_of_their_mean": 38, "it_is": "above the bulk's in every method"}, "[100]": {"range_across_methods_as_percent_of_their_mean": 40, "it_is": "above the bulk's in every method"}}, "inside_the_film": {"about": "In r²SCAN. The shares of the conductance along [1-10] weigh each state by its projections on the atoms' spheres, which favour d orbitals.", "layers": 1, "percent_of_the_conductance_by_layer_from_the_top": [["TiSi2", 100.0]]}, "structure_in_r²SCAN": {"repeat_A": [[4.7607, 0.0, 0.0], [-2.3597, 4.1347, 0.0]], "currents'_directions": {"[1-10]": [1.0, 0.0, 0.0], "[100]": [0.502, 0.865, 0.0]}, "atoms_A": [["Si", 5.76, -4.727, 7.5], ["Si", 3.721, -3.543, 7.5], ["Ti", 3.54, -6.202, 7.5]], "their_moments_muB": [0.02, 0.02, 1.43]}, "notes_on_the_results": {"doubts": ["It has moments in r²SCAN, unlike the bulk in these runs. r²SCAN tends to overestimate a metal's moments, so they may be too large or spurious."]}, "run_times": ["r²SCAN relaxation of a bulk crystal, in VASP, 2 runs (6 atoms): 101 to 345 s each on 16 vCPUs (AMD EPYC).", "r²SCAN bands of a bulk crystal, in VASP (6 atoms): 865 s on 32 vCPUs (AMD EPYC).", "PBEsol relaxation of a bulk crystal, in VASP, 2 runs (6 atoms): 52 to 232 s each on 16 vCPUs (AMD EPYC).", "PBEsol bands of a bulk crystal, in VASP (6 atoms): 338 s on 32 vCPUs (Intel Xeon).", "RPBE relaxation of a bulk crystal, in VASP, 2 runs (6 atoms): 48 to 154 s each on 16 vCPUs (AMD EPYC).", "RPBE bands of a bulk crystal, in VASP (6 atoms): 447 s on 32 vCPUs (AMD EPYC).", "PBEsol relaxation of a film, in VASP, 2 runs (3 atoms): 48 to 79 s each on 16 vCPUs (AMD EPYC).", "r²SCAN relaxation of a film, in VASP, 2 runs (3 atoms): 154 to 332 s each on 16 vCPUs (AMD EPYC, Intel Xeon).", "r²SCAN single point of a film, in VASP, 2 runs (3 atoms): 278 to 660 s each on 16 vCPUs (AMD EPYC, Intel Xeon).", "r²SCAN bands of a film, in VASP (3 atoms): 4,277 s on 16 vCPUs (AMD EPYC).", "r²SCAN single point of a bulk crystal, in VASP (6 atoms): 268 s on 16 vCPUs (Intel Xeon).", "PBEsol bands of a film, in VASP (3 atoms): 2,067 s on 16 vCPUs (AMD EPYC).", "PBEsol single point of a film, in VASP (3 atoms): 96 s on 16 vCPUs (Intel Xeon).", "PBEsol single point of a bulk crystal, in VASP (6 atoms): 182 s on 16 vCPUs (AMD EPYC).", "RPBE bands of a film, in VASP (3 atoms): 1,136 s on 16 vCPUs (Intel Xeon).", "RPBE single point of a film, in VASP (3 atoms): 88 s on 16 vCPUs (AMD EPYC).", "RPBE single point of a bulk crystal, in VASP (6 atoms): 209 s on 16 vCPUs (AMD EPYC)."]}